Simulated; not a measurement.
{"material": "amorphous Tm₀.₆B₀.₄O₁.₅ on Si", "family": "amorphous insulators on silicon, germanium and other cubic channels", "design": {"channel": "Si", "host": "Tm", "guest": "B", "share": 0.4, "nitrogen": 0}, "what": "one cell of amorphous Tm₀.₆B₀.₄O₁.₅", "formula": "Tm26B18O66", "method": "Quenched from the melt with the learned potential PET-MAD, which also gave the vibrations, and relaxed with its cell in r²SCAN (our DFT code). The gap with vibrations is from one snapshot, so its difference from the gap at rest is noisy. A gap is at Γ. It passes over one filled level for every 20 anions, and up to as many empty ones that are spread over fewer than ten atoms. The optical permittivity is from r²SCAN in VASP.", "check_against_measurements": {"summary": "This method failed its check, against internal photoemission from one group on 12 channels and photoemission from seven groups on silicon. Between channels, a change in the insulator's conduction edge over the channel's valence edge was 0.68 eV off (root mean square), where 0.5 was allowed and predicting no change gives 0.70. A change of insulator was 0.69 eV off for electrons, against 0.64, and 0.87 for holes, against 0.92. Without silica, both were about twice as far off as predicting no change. Against internal photoemission, the conduction edges of insulators other than silica lay 0.5 eV too low on silicon, on average, and 0.5 eV too high on germanium. Barriers for holes were 0.7 eV too high on average, and Al₂O₃'s and HfO₂'s on silicon 0.9 to 2.3 eV too high. Nine of the alloy channels weren't compared, SiGe among them. The channel's gap, which the barrier for electrons subtracts, is unchecked, as are the density, the permittivity and the bonds.", "properties": {}}, "known_limit": "Where our DFT code holds a lanthanide's 4f shell in the core, it uses pslibrary's PAW files with an added f projector. That projector was set by agreement with VASP, so a repeat in VASP isn't wholly independent.", "caveats": ["The learned potential treated Tm as Lu. DFT has Tm with its 4f shell in the core, so the edges leave out any 4f levels.", "By our own rule, a cell is partly crystallised if its cations' strongest Bragg peak is over half a perfect crystal's. Glassy ones have 0.15 to 0.4 of it, and some lie between.", "The hybrid's gaps of these glasses can miss those of real films by about 2 eV either way. Silica's is 9.9 eV against a measured 8.9 (Afanas'ev and Stesmans, 2000)."], "quench_ps": 13.8, "partly_crystallised": false, "density_g_cm3": 6.578, "optical_permittivity_zz": 3.127, "gap_ev": {"r2scan": 4.966, "hse06": 6.056, "dielectric_dependent_pbe0": 7.467, "dielectric_dependent_pbe0_with_vibrations": 6.948}, "cations": {"B": {"anions_around": 3.056, "median_bond_angstrom": 1.378}, "Tm": {"anions_around": 6.808, "median_bond_angstrom": 2.26}}, "largest_force_left_ev_angstrom": 0.029, "structure_from_learned_potential": {"lattice_angstrom": [[11.28, 0.0, 0.0], [0.0, 11.28, 0.0], [0.0, 0.0, 11.28]], "sites_fractional": [["B", 0.0595, 0.6768, 0.1147], ["O", 0.3835, 0.1034, 0.477], ["O", 0.9666, 0.8559, 0.5995], ["Tm", 0.4468, 0.272, 0.0868], ["O", 0.5325, 0.7832, 0.7679], ["Tm", 0.5365, 0.1503, 0.771], ["O", 0.4553, 0.0113, 0.6653], ["O", 0.6156, 0.1408, 0.427], ["Tm", 0.1071, 0.2747, 0.4893], ["O", 0.8208, 0.4514, 0.9892], ["O", 0.1112, 0.2161, 0.3001], ["O", 0.7681, 0.2017, 0.2277], ["O", 0.1302, 0.2431, 0.0949], ["Tm", 0.2601, 0.5367, 0.2558], ["O", 0.2564, 0.3726, 0.4386], ["Tm", 0.6434, 0.8136, 0.4596], ["Tm", 0.6984, 0.8427, 0.8597], ["Tm", 0.1279, 0.4254, 0.0143], ["Tm", 0.8333, 0.6176, 0.0833], ["O", 0.4212, 0.4825, 0.3371], ["Tm", 0.429, 0.2936, 0.4145], ["O", 0.2068, 0.281, 0.8284], ["O", 0.6227, 0.2237, 0.6247], ["Tm", 0.3692, 0.4114, 0.7896], ["O", 0.5595, 0.4623, 0.7478], ["B", 0.2492, 0.2286, 0.7223], ["O", 0.3842, 0.1874, 0.2513], ["B", 0.6749, 0.2701, 0.1975], ["O", 0.8017, 0.6645, 0.4434], ["Tm", 0.344, 0.8538, 0.7593], ["O", 0.1422, 0.8078, 0.6919], ["O", 0.6466, 0.2748, 0.0747], ["Tm", 0.319, 0.8024, 0.0823], ["Tm", 0.5654, 0.5259, 0.2362], ["Tm", 0.0719, 0.4871, 0.7203], ["O", 0.3455, 0.9209, 0.2321], ["B", 0.843, 0.8695, 0.5998], ["B", 0.7427, 0.6329, 0.3428], ["O", 0.49, 0.4223, 0.5557], ["O", 0.8337, 0.4852, 0.7811], ["O", 0.2438, 0.4742, 0.6576], ["O", 0.1381, 0.9782, 0.0657], ["B", 0.8832, 0.4436, 0.886], ["O", 0.6301, 0.6821, 0.3264], ["O", 0.5256, 0.4711, 0.0587], ["Tm", 0.6431, 0.4057, 0.9143], ["B", 0.4116, 0.5298, 0.047], ["O", 0.5932, 0.3315, 0.2654], ["O", 0.5812, 0.0458, 0.1417], ["O", 0.9937, 0.394, 0.8785], ["B", 0.3353, 0.0226, 0.9388], ["B", 0.6721, 0.1877, 0.5221], ["O", 0.9903, 0.6536, 0.665], ["B", 0.5839, 0.4431, 0.6286], ["O", 0.3655, 0.2425, 0.6966], ["O", 0.7191, 0.7014, 0.9746], ["B", 0.0441, 0.0178, 0.3706], ["O", 0.7649, 0.9558, 0.1032], ["O", 0.7796, 0.8043, 0.6802], ["O", 0.1531, 0.9687, 0.3573], ["O", 0.7332, 0.2544, 0.8405], ["Tm", 0.2933, 0.8438, 0.4073], ["Tm", 0.7352, 0.125, 0.9959], ["O", 0.1115, 0.4138, 0.2136], ["O", 0.9674, 0.7519, 0.1425], ["O", 0.3272, 0.1175, 0.0169], ["Tm", 0.2297, 0.0768, 0.2043], ["O", 0.4001, 0.923, 0.9529], ["Tm", 0.9558, 0.9336, 0.1028], ["B", 0.0366, 0.765, 0.6589], ["O", 0.3956, 0.569, 0.9228], ["O", 0.7947, 0.2007, 0.5157], ["O", 0.268, 0.7359, 0.9029], ["O", 0.2834, 0.9451, 0.5783], ["O", 0.1997, 0.535, 0.8728], ["Tm", 0.7903, 0.613, 0.627], ["O", 0.6407, 0.0249, 0.872], ["B", 0.3808, 0.027, 0.5712], ["B", 0.9371, 0.0096, 0.8765], ["O", 0.4834, 0.2894, 0.8997], ["B", 0.6727, 0.9761, 0.1779], ["O", 0.3952, 0.6956, 0.6404], ["B", 0.283, 0.6187, 0.8976], ["O", 0.3192, 0.4361, 0.0774], ["O", 0.7004, 0.4466, 0.5889], ["O", 0.6019, 0.6757, 0.5955], ["O", 0.2626, 0.0257, 0.8375], ["Tm", 0.8094, 0.3113, 0.6711], ["O", 0.0241, 0.5807, 0.0496], ["O", 0.8882, 0.9035, 0.8948], ["Tm", 0.4932, 0.03, 0.319], ["O", 0.4042, 0.6285, 0.1333], ["O", 0.0144, 0.0795, 0.4726], ["O", 0.9315, 0.0926, 0.9727], ["O", 0.2547, 0.6624, 0.3983], ["Tm", 0.1046, 0.9979, 0.6309], ["O", 0.9611, 0.0056, 0.2818], ["O", 0.7897, 0.9358, 0.5156], ["B", 0.5132, 0.7144, 0.6699], ["O", 0.4747, 0.8764, 0.4332], ["O", 0.0114, 0.0475, 0.789], ["B", 0.1138, 0.2929, 0.2086], ["O", 0.9845, 0.3694, 0.6007], ["O", 0.1717, 0.1791, 0.642], ["O", 0.6781, 0.9422, 0.2972], ["Tm", 0.3436, 0.5448, 0.5193], ["O", 0.7717, 0.5554, 0.2531], ["Tm", 0.1295, 0.1294, 0.9346], ["Tm", 0.8079, 0.0797, 0.3724], ["O", 0.1738, 0.691, 0.1506]]}, "structure_after_r2scan": {"lattice_angstrom": [[11.4, -0.019, -0.15], [-0.019, 11.117, 0.18], [-0.15, 0.18, 11.246]], "sites_fractional": [["B", 0.0684, 0.6741, 0.098], ["O", 0.3831, 0.1072, 0.4755], ["O", 0.9605, 0.8594, 0.6152], ["Tm", 0.4437, 0.276, 0.0762], ["O", 0.5297, 0.7804, 0.7682], ["Tm", 0.5367, 0.1493, 0.775], ["O", 0.4495, 0.0121, 0.6698], ["O", 0.6118, 0.1456, 0.4245], ["Tm", 0.1188, 0.2932, 0.4903], ["O", 0.8327, 0.4366, 0.9972], ["O", 0.1117, 0.2248, 0.3011], ["O", 0.7659, 0.2003, 0.228], ["O", 0.13, 0.248, 0.0938], ["Tm", 0.2697, 0.5309, 0.2547], ["O", 0.2664, 0.3837, 0.4096], ["Tm", 0.6411, 0.8139, 0.4706], ["Tm", 0.6955, 0.835, 0.8627], ["Tm", 0.1396, 0.4315, 0.0055], ["Tm", 0.8455, 0.6079, 0.0839], ["O", 0.4401, 0.4946, 0.3449], ["Tm", 0.4432, 0.2971, 0.405], ["O", 0.2053, 0.2885, 0.8267], ["O", 0.6264, 0.2133, 0.6264], ["Tm", 0.3772, 0.4172, 0.7721], ["O", 0.5694, 0.4758, 0.7521], ["B", 0.2473, 0.2306, 0.7266], ["O", 0.3904, 0.1905, 0.2455], ["B", 0.6734, 0.2717, 0.1987], ["O", 0.801, 0.6669, 0.4538], ["Tm", 0.3422, 0.8539, 0.7576], ["O", 0.1408, 0.8045, 0.6944], ["O", 0.6388, 0.272, 0.0766], ["Tm", 0.3234, 0.8045, 0.081], ["Tm", 0.5735, 0.5368, 0.2327], ["Tm", 0.0712, 0.4766, 0.717], ["O", 0.3433, 0.9246, 0.2311], ["B", 0.8389, 0.8702, 0.6101], ["B", 0.7467, 0.6416, 0.3477], ["O", 0.4814, 0.415, 0.576], ["O", 0.8354, 0.4743, 0.7875], ["O", 0.2268, 0.4498, 0.6286], ["O", 0.1314, 0.9859, 0.0664], ["B", 0.8892, 0.4292, 0.8924], ["O", 0.6359, 0.6923, 0.3275], ["O", 0.5299, 0.4712, 0.0583], ["Tm", 0.6492, 0.4122, 0.918], ["B", 0.4199, 0.5331, 0.0433], ["O", 0.601, 0.3389, 0.2675], ["O", 0.5825, 0.0348, 0.1412], ["O", 0.9981, 0.3785, 0.8816], ["B", 0.3194, 0.0287, 0.9297], ["B", 0.6719, 0.1859, 0.521], ["O", 0.9865, 0.6501, 0.6712], ["B", 0.584, 0.4457, 0.6353], ["O", 0.3632, 0.2361, 0.7056], ["O", 0.7198, 0.6784, 0.9715], ["B", 0.0454, 0.0227, 0.3709], ["O", 0.7657, 0.9437, 0.1148], ["O", 0.7725, 0.7984, 0.6843], ["O", 0.1534, 0.9762, 0.3527], ["O", 0.7256, 0.2508, 0.8461], ["Tm", 0.2904, 0.8491, 0.4063], ["Tm", 0.7294, 0.1198, 0.0043], ["O", 0.1111, 0.4235, 0.2025], ["O", 0.9792, 0.7448, 0.1381], ["O", 0.3168, 0.1239, 0.0061], ["Tm", 0.228, 0.0845, 0.201], ["O", 0.3909, 0.9316, 0.9437], ["Tm", 0.9563, 0.9316, 0.1078], ["B", 0.0331, 0.7632, 0.6664], ["O", 0.4015, 0.5672, 0.9176], ["O", 0.7923, 0.2025, 0.5144], ["O", 0.2728, 0.7351, 0.9041], ["O", 0.279, 0.9479, 0.5783], ["O", 0.2118, 0.5343, 0.8519], ["Tm", 0.7882, 0.6075, 0.6362], ["O", 0.6381, 0.0174, 0.8779], ["B", 0.3763, 0.0305, 0.5723], ["B", 0.9257, 0.0121, 0.878], ["O", 0.4853, 0.2977, 0.8928], ["B", 0.6743, 0.9677, 0.1859], ["O", 0.39, 0.6713, 0.6603], ["B", 0.2913, 0.6185, 0.8888], ["O", 0.325, 0.4403, 0.0789], ["O", 0.6955, 0.4423, 0.5904], ["O", 0.5916, 0.6689, 0.5993], ["O", 0.2394, 0.0262, 0.8322], ["Tm", 0.8081, 0.3016, 0.6754], ["O", 0.0301, 0.5874, 0.0218], ["O", 0.8811, 0.9016, 0.8977], ["Tm", 0.4943, 0.0293, 0.3173], ["O", 0.4153, 0.6331, 0.1273], ["O", 0.0174, 0.08, 0.4736], ["O", 0.9227, 0.0916, 0.9754], ["O", 0.2607, 0.6648, 0.3896], ["Tm", 0.1024, 0.0017, 0.6419], ["O", 0.9592, 0.0073, 0.2837], ["O", 0.7855, 0.9408, 0.5259], ["B", 0.5081, 0.7026, 0.6782], ["O", 0.472, 0.8755, 0.438], ["O", 0.9927, 0.0567, 0.7873], ["B", 0.1124, 0.3005, 0.2053], ["O", 0.9788, 0.3662, 0.5974], ["O", 0.1694, 0.1843, 0.6434], ["O", 0.6789, 0.9425, 0.3084], ["Tm", 0.3443, 0.5436, 0.5137], ["O", 0.7787, 0.567, 0.2587], ["Tm", 0.1147, 0.1389, 0.9313], ["Tm", 0.8116, 0.0792, 0.3773], ["O", 0.182, 0.6817, 0.1368]]}, "run_times": ["r²SCAN and HSE06 on the channel's crystal in our DFT code (8 atoms): 26 s on 16 vCPUs (Intel Xeon).", "melt, quench and vibrations of the glass with PET-MAD, 6 runs (110 atoms): 1,004 to 1,323 s each on 4 vCPUs (Intel Xeon).", "r²SCAN relaxation of the glass in our DFT code, 6 runs (110 atoms): 260 to 825 s each on 16 vCPUs (AMD EPYC, Intel Xeon).", "levels of the glass in our DFT code, once with HSE06 and twice with dielectric-dependent PBE0, 6 runs (110 atoms): 285 to 583 s each on 16 vCPUs (AMD EPYC, Intel Xeon).", "melt and quench of the insulator on the channel with PET-MAD, 10 runs (224 atoms): 722 to 1,445 s each on 16 vCPUs (AMD EPYC, Intel Xeon).", "r²SCAN relaxation of the stack in our DFT code, 10 runs (224 atoms): 146 to 671 s each on 16 vCPUs (Intel Xeon)."]}